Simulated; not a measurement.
{"formula": "Na2GeO3", "space_group": "Cmc2_1", "property": "quasiparticle band gap", "method": {"name": "G₀W₀ from r²SCAN, without phonons or spin–orbit coupling, but for the values that name the coupling", "program": "dft", "known_error": "In our tests on 25 oxides such as SnO₂, CaO and LaAlO₃, G₀W₀ from r²SCAN missed 12 measured band gaps by 0.4 eV on average, either way, and lay 0.3 above 13 edges of absorption."}, "notes": ["For the gap with spin–orbit coupling, each band edge is moved as the coupling moves it in r²SCAN.", "Excitons absorb light below this gap: by some tens of meV in a covalent semiconductor, by up to several tenths of an eV in an oxide, and by 1 to 4 eV where molecular ions or separate groups, such as NO₂⁻ or VO₄³⁻, hold them.", "The DFT code gives the quasiparticle levels, and our own scripts extrapolate them in plane waves and k-points and interpolate them onto a denser mesh of k-points.", "Coordinates of k are in the reciprocal axes of the conventional cell."], "values": {"band_gap_eV": 6.33, "gap_type": "indirect", "valence_top_at": "zone-boundary point k = (0, 0, 0.5)", "conduction_bottom_at": "Γ", "least_direct_gap_eV": 6.58, "least_direct_gap_at": "Γ", "numerical_error_eV": 0.09, "quasiparticle_weight_at_valence_top": 0.78, "quasiparticle_weight_at_conduction_bottom": 0.86, "gap_between_the_same_states_in_r²SCAN_eV": 3.78, "gap_between_the_same_states_with_bare_exchange_eV": 13.2, "band_gap_with_spin_orbit_eV": 6.33, "least_direct_gap_with_spin_orbit_eV": 6.58}, "structure": {"cell": {"a": 10.85, "b": 6.219, "c": 4.888}, "sites": [["Na", "8b", 0.1676, 0.161, 0], ["Ge", "4a", 0, 0.3358, 0.4626], ["O", "4a", 0, 0.3946, 0.0975], ["O", "8b", 0.1367, 0.2039, 0.5235]], "relaxed_in": "r²SCAN", "starting_structure": "a measured one from the Crystallography Open Database"}, "ground_state": {"method": "r²SCAN", "program": "dft", "energy_above_hull_meV_per_atom": 0, "band_gap_eV": 3.78, "magnetic_order": "none"}, "notes_on_the_results": {"notes": ["On 48 k-points, with the screening and the empty bands cut off at 100 eV, G₀W₀'s gap is an unconverged 5.87 eV. Extrapolating the mesh, from 32 and 48 points, changes that by −0.02 eV. Extrapolating the basis, by runs with harder PAW files and cutoffs of up to 260 eV on a coarser mesh, and by a remainder that is fitted to higher cutoffs in small cells, changes it by +0.48 eV. The numerical error is about ±0.09 eV, mostly from the basis.", "Spin–orbit coupling changes r²SCAN's gap by under 0.02 eV."]}, "run_times": {"this_property": ["G₀W₀@r²SCAN quasiparticle energies with their ground state, 4 runs (12 atoms): from 8 s (6 k-points, 424 bands, 100 eV screening cutoff) to 39 s (6 k-points, 844 bands, 165 eV screening cutoff) on 4 vCPUs (AMD EPYC), summing to 98 s.", "G₀W₀@r²SCAN quasiparticle energies with their ground state, 2 runs (12 atoms): 34 s (48 k-points, 424 bands, 100 eV screening cutoff) and 58 s (6 k-points, 1,620 bands, 260 eV screening cutoff) on 16 vCPUs.", "r²SCAN single point with band energies (12 atoms, 75 k-points, bands at 17 k-points): 6 s on 4 vCPUs (AMD EPYC).", "r²SCAN+SOC single point with band energies (12 atoms, 75 k-points, with a search for the band edges over many further k-points): 23 s on 4 vCPUs (AMD EPYC 9R45).", "Together these used 33 vCPU-minutes."]}}